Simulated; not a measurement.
{"title": "On MgF₂(110), SiHCl(CH₃)₂ hands one Cl to one Mg atom, and leaves with one of the surface's halogen atoms", "sort": "barrier of a ligand exchange", "process": "A model of a step in thermal atomic layer etching. Materials and reagents are varied systematically, so this pair needn't be a known or workable etch.", "equation": "F* + SiHCl(CH₃)₂ → Cl* + SiHF(CH₃)₂", "notation": "A star marks what is bound to the surface. Each gas is the one written molecule, though some would condense or form dimers, as those of Al and Ga do strongly.", "surface": "MgF₂(110). The reacting atom is one of the top Mg atoms, chosen for its low coordination. It starts with 5 F as neighbours, of which no F is terminal. Only paths that hand the ligand to that atom were searched.", "series": [{"series": "On fluorides and fluorinated surfaces, SiHCl(CH₃)₂ hands one Cl to a metal atom, and leaves with one of the surface's halogen atoms", "what_changes": "the surface", "here": "MgF₂(110)"}, {"series": "On the (110) face of a rutile difluoride, SiHCl(CH₃)₂ hands one Cl to a metal atom, and leaves with one of the surface's halogen atoms", "what_changes": "the compound", "here": "MgF₂"}, {"series": "On MgF₂(110), a reagent hands one Cl to one Mg atom, and leaves with one of the surface's halogen atoms", "what_changes": "the reagent", "here": "SiHCl(CH₃)₂"}, {"series": "On MgF₂(110), a compound of Si hands one Cl to one Mg atom, and leaves with one of the surface's halogen atoms", "what_changes": "the ligands that stay", "here": "SiHCl(CH₃)₂"}], "method": {"slab": "The slab was cut from the crystal, at r²SCAN+rVV10's lattice, as a stoichiometric and nonpolar one whose ending the learned potential PET-MAD chose. Both its sides were relaxed in r²SCAN+rVV10 before its lowest atoms were held. For this record DFT relaxed all but the 40 held atoms of the slab's 144 (Mg₄₈F₉₆), in a periodic cell of 13.02 by 13.78 Å at 62° (1.58 nm²) that is 27.5 Å high.", "dft": "Plane-wave PAW DFT, with a cutoff of 570 eV (around which the plane waves fade out), the Γ point alone, Gaussian smearing of 0.02 eV and a dipole correction. Each gas is one molecule in a box, at the same cutoff. Structures were converged on r²SCAN+rVV10's own forces, to 0.03 eV/Å unless a doubt says otherwise, by our optimiser, in which a learned potential only chooses the next point. Each energy is then a single point with a search for lower electronic states, magnetic ones included. The values in HSE06-D3(BJ), rev-vdW-DF2, RPBE and ωB97M-V are such single points on r²SCAN+rVV10's structures, and not those methods' own minima or saddles. RPBE has no dispersion term, so can put a state that dispersion binds, as it does a large adsorbed molecule, far too high.", "search": "Paths were searched with the potential PET-MAD (PET-MAD-S 1.6, learned from r²SCAN without spin), with D3(BJ) added. From 16 choices of reacting atoms it relaxed 208 poses with the bonds half made, tried to climb from 37 of them to saddles, and drove the bonds from 20 other starts, and found 28 paths, repeats included. The choices were of these sorts: Si goes to a bridging F that isn't bonded to that Mg atom; Si goes to a bridging F of the same Mg atom. 3 of the lowest paths were then tried in DFT. The record gives one that runs downhill from the gas if there is one, and otherwise the lowest, preferring those without side reactions. Each saddle has a negative curvature in DFT, and was followed down on both sides. A lower path, or another reaction altogether, may exist. Any barrier between the gas and the path's start wasn't searched for in DFT. Where a path's products lie above its saddle, it was ranked mostly by their energy in the potential. The potential also searched for deeper bound states, from about 30 starts in which the ligand had already passed.", "zero_point_terms": "They are harmonic, from the vibrations of 7 atoms at and around the reacting bonds, with all the others held. None is given for a value whose free molecule isn't wholly among those atoms.", "warnings": "The optimiser's points go through the program's interface for dynamics, which can warn of a trajectory's energy whenever the search jumps to an unrelated structure. A real change of electronic state at a given structure shows against its single point, and is then listed as a doubt."}, "known_errors": ["This sort missed our check against the temperatures at which chlorosilanes begin to exchange Cl for F on fluoride powders, which tests only an order. Over 14 cases, the path's highest point over the free reagent in r²SCAN+rVV10 put 16 of 22 like pairs (73%) in the measured order, where the mark was 75% and chance gives 50%. No other reagent or sort of surface was tested. Si(CH₃)₄, which doesn't react, lay above SiCl₄ on 5 of the 5 fluorides that have both values, where the mark was 5 of 6. No single step's measured barrier was found.", "A search with twice the effort and another seed led DFT to a highest saddle or a product over 0.1 eV lower in 8 of 28 repeated cases (by up to 1.19 eV), and to another sort of outcome in 3. On bare oxides alone, it found a lower one in 4 of 7. A finer k-mesh changed 14 cases' energies by 0.003 eV on average (0.4% of their mean size), and by at most 0.01.", "Molecules and crystals passed our check of the changes between like cases, against measured or tabulated enthalpies, which include the vibrations that these energies lack. r²SCAN+rVV10's mean errors, with their shares of the enthalpies' mean size, were 0.17 eV (5%) for 19 sublimations of halides, 0.10 eV (9%) for 13 gaseous dimers and adducts, 0.31 eV (33%) for 9 gas reactions that each exchange two to four F for Cl (half of it from InF₃ alone) and 0.33 eV (35%) for 4 reactions that form gaseous acetylacetonates. In the first two groups its values mostly lie above the enthalpies. On r²SCAN+rVV10's structures the four shares were 4, 8, 50 and 52% in HSE06-D3(BJ); 11, 10, 39 and 46% in rev-vdW-DF2; 43, 42, 41 and 53% in RPBE; 4, 5, 35 and 24% in ωB97M-V.", "Energies are electronic ones, extrapolated to no smearing, with no zero-point, thermal or entropy terms and no spin–orbit coupling. They hold for this slab and coverage, and the slab's size wasn't varied for this case."], "reacting_bonds": {"site_and_mechanism": "Si goes to a bridging F that isn't bonded to that Mg atom", "bonds_to_form": ["Cl147–Mg47", "Si145–F129"], "bonds_to_break": ["Si145–Cl147"], "bonds_free_to_break_or_stay": ["F129–Mg20", "F129–Mg22"]}, "outcome": "One saddle was found on the path. This path's largest rise is from the adsorbed complex to the products apart. Off this path, a larger rise is the leaving molecule's desorption (with any later settling of the surface), after the exchange, from the most strongly bound state that a separate search found.", "values": [{"quantity": "barrier", "definition": "The energy of the saddle less that of the adsorbed complex. The path itself starts 0.21 eV above the latter, and no barrier between those two was calculated.", "eV": {"r²SCAN+rVV10": 0.85, "HSE06-D3(BJ)": 0.89, "rev-vdW-DF2": 0.83, "RPBE": 0.91, "ωB97M-V": 0.83}, "agreement": "The slab's 4 methods with dispersion span 0.06 eV, or 7% of r²SCAN+rVV10's value.", "zero_point_term_to_add_eV": {"r²SCAN+rVV10": -0.02}}, {"quantity": "saddle's energy from the gas", "definition": "The energy of the saddle less that of the reactants apart. It's negative where the saddle lies below the gas's level.", "eV": {"r²SCAN+rVV10": -0.16, "HSE06-D3(BJ)": -0.18, "rev-vdW-DF2": -0.04, "RPBE": 0.79, "ωB97M-V": -0.16}, "agreement": "The slab's 4 methods with dispersion agree on the sign, and span 0.14 eV, or 87% of r²SCAN+rVV10's value. RPBE, without dispersion, has the opposite sign to r²SCAN+rVV10."}, {"quantity": "reverse barrier", "definition": "The energy of the saddle less that of the path's end.", "eV": {"r²SCAN+rVV10": 0.46, "HSE06-D3(BJ)": 0.47, "rev-vdW-DF2": 0.36, "RPBE": 0.3, "ωB97M-V": 0.47}, "agreement": "The slab's 4 methods with dispersion span 0.11 eV, or 24% of r²SCAN+rVV10's value.", "zero_point_term_to_add_eV": {"r²SCAN+rVV10": -0.01}}, {"quantity": "largest rise", "definition": "Each method's own largest rise from one state to a later one, between the reactants and the products, among the path's states that it calculated. In r²SCAN+rVV10 it's from the adsorbed complex to the products apart.", "eV": {"r²SCAN+rVV10": 0.96, "HSE06-D3(BJ)": 1.0, "rev-vdW-DF2": 0.92, "RPBE": 0.91, "ωB97M-V": 0.93}, "agreement": "The slab's 4 methods with dispersion span 0.08 eV, or 8% of r²SCAN+rVV10's value."}, {"quantity": "adsorption energy", "definition": "The energy of the adsorbed complex less that of the reactants apart. It's negative where the gas binds, before it reacts. Only places near the reacting sites were searched.", "eV": {"r²SCAN+rVV10": -1.01, "HSE06-D3(BJ)": -1.07, "rev-vdW-DF2": -0.87, "RPBE": -0.12, "ωB97M-V": -0.99}, "agreement": "The slab's 4 methods with dispersion agree on the sign, and span 0.20 eV, or 20% of r²SCAN+rVV10's value. RPBE, without dispersion, has the same sign as r²SCAN+rVV10."}, {"quantity": "reaction energy", "definition": "The energy of the products apart less that of the reactants apart. It's negative where the step releases energy. The surface after was relaxed from this path's end, and may not be in its lowest form.", "eV": {"r²SCAN+rVV10": -0.04, "HSE06-D3(BJ)": -0.07, "rev-vdW-DF2": 0.05, "RPBE": 0.2, "ωB97M-V": -0.06}, "agreement": "The slab's 4 methods with dispersion disagree on the sign, and span 0.12 eV. RPBE, without dispersion, has the opposite sign to r²SCAN+rVV10."}, {"quantity": "reaction energy before anything leaves", "definition": "The energy of the path's end less that of the reactants apart.", "eV": {"r²SCAN+rVV10": -0.62, "HSE06-D3(BJ)": -0.65, "rev-vdW-DF2": -0.4, "RPBE": 0.49, "ωB97M-V": -0.63}, "agreement": "The slab's 4 methods with dispersion agree on the sign, and span 0.25 eV, or 40% of r²SCAN+rVV10's value. RPBE, without dispersion, has the opposite sign to r²SCAN+rVV10."}, {"quantity": "desorption energy of what leaves", "definition": "The energy of the products apart less that of the path's end. It includes the surface's relaxation afterwards, and no barrier to it was searched for.", "eV": {"r²SCAN+rVV10": 0.57, "HSE06-D3(BJ)": 0.58, "rev-vdW-DF2": 0.46, "RPBE": -0.29, "ωB97M-V": 0.57}, "agreement": "The slab's 4 methods with dispersion agree on the sign, and span 0.12 eV, or 21% of r²SCAN+rVV10's value. RPBE, without dispersion, has the opposite sign to r²SCAN+rVV10."}, {"quantity": "energy of the deepest bound state that a separate search found", "definition": "From the reactants apart. The potential proposed it, and DFT relaxed it. The way into it wasn't calculated. In it the exchange is done, and the molecule that is to leave is still adsorbed. It has the bonds Mg20–Cl147 2.40, Mg22–Cl147 2.40, Mg27–H146 2.14, Mg48–F129 2.03, F129–Si145 1.65, Si145–H146 1.50, Si145–C148 1.83 and Si145–C152 1.83 Å.", "eV": {"r²SCAN+rVV10": -1.34, "HSE06-D3(BJ)": -1.36, "rev-vdW-DF2": -1.06, "RPBE": -0.18, "ωB97M-V": -1.32}, "agreement": "The slab's 4 methods with dispersion agree on the sign, and span 0.30 eV, or 22% of r²SCAN+rVV10's value. RPBE, without dispersion, has the same sign as r²SCAN+rVV10."}, {"quantity": "rise from that state", "definition": "The energy of the leaving gas and the surface after the step, less that state's. It is the leaving molecule's desorption (with any later settling of the surface), after the exchange, from the most strongly bound state that a separate search found. It matters only if the molecule reaches that state. The other values count from the path's own states.", "eV": {"r²SCAN+rVV10": 1.3, "HSE06-D3(BJ)": 1.28, "rev-vdW-DF2": 1.11, "RPBE": 0.37, "ωB97M-V": 1.26}, "agreement": "The slab's 4 methods with dispersion span 0.19 eV, or 15% of r²SCAN+rVV10's value."}], "notes": ["Once the gas had left, the ligand moved to another atom, from Mg47 to Mg20 and Mg22.", "No rate is given, since the barrier or the vibrations that were calculated don't support one."], "states": {"about": "All of these are r²SCAN+rVV10's, unless a key names another method. An atom's number is its place in the cell, and a bonded neighbour is any atom within about 1.3 times the sum of the covalent radii, which at a saddle can be a mere contact. Energies count from the surface before the step, with any arriving gas far away. An imaginary wavenumber is from DFT's curvature along a direction that the optimiser's model gave, so its size is a lower limit. Stiff vibrations are the harmonic ones above 1300 cm⁻¹, of the atoms around the reacting bonds alone. A slab's gap and edges are those of the whole thin slab at its k-points, surface states and underside included, so they aren't the material's own. Where a molecule has no bound empty level, its LUMO is a state of its box. The dipole is the whole cell's, and is positive where its positive end is on top.", "in_order": [{"state": "the surface before the step", "is": "a minimum", "lengths_Å": {"F129–Mg20": 1.9, "F129–Mg22": 1.9}, "bonded_neighbours_Å": {"Mg20": "F136 1.90, F129 1.90, F94 2.03, F128 2.03, F127 2.08, F95 2.08", "Mg22": "F129 1.90, F130 1.90, F97 2.03, F96 2.03, F98 2.08, F95 2.08", "Mg47": "F111 1.91, F96 1.96, F128 1.96, F121 1.96, F118 1.96", "F129": "Mg22 1.90, Mg20 1.90"}, "bader_charges_e": {"Mg20": 1.79, "Mg22": 1.79, "Mg47": 1.8, "F129": -0.89}, "gap_eV": {"r²SCAN+rVV10": 6.8, "HSE06-D3(BJ)": 8.13}, "band_edges_from_the_vacuum_eV": {"r²SCAN+rVV10": {"highest_filled": -9.2, "lowest_empty": -2.39}, "HSE06-D3(BJ)": {"highest_filled": -10.34, "lowest_empty": -2.21}}, "dipole_e_Å": 0.0}, {"state": "the arriving gas", "is": "a molecule of SiC₂H₇Cl", "lengths_Å": {"Si145–Cl147": 2.07}, "stiff_vibrations_per_cm": [2217], "bonded_neighbours_Å": {"Si145": "H146 1.48, C148 1.86, C152 1.86, Cl147 2.07", "Cl147": "Si145 2.07"}, "bader_charges_e": {"Si145": 2.92, "Cl147": -0.8}, "homo_lumo_gap_eV": {"r²SCAN+rVV10": 7.35, "HSE06-D3(BJ)": 7.63}}, {"state": "the adsorbed complex", "is": "a minimum off the path, the lowest that was found with the gas whole, which may lie at another site", "energy_eV": -1.01, "lengths_Å": {"Si145–Cl147": 2.1, "Cl147–Mg47": 2.62, "H146–Mg48": 2.06}, "stiff_vibrations_per_cm": [2235], "bonded_neighbours_Å": {"Mg47": "F111 1.96, F121 1.97, F96 1.97, F118 1.98, F128 1.98, Cl147 2.62", "Mg48": "F114 1.92, F96 1.96, F121 1.96, F124 1.98, F99 1.98, H146 2.06", "Si145": "H146 1.49, C152 1.84, C148 1.84, Cl147 2.10", "H146": "Si145 1.49, Mg48 2.06", "Cl147": "Si145 2.10, Mg47 2.62"}, "bader_charges_e": {"Mg47": 1.79, "Mg48": 1.79, "Si145": 2.92, "H146": -0.73, "Cl147": -0.79, "sum over the atoms from the gas": 0.05}, "gap_eV": {"r²SCAN+rVV10": 6.39, "HSE06-D3(BJ)": 7.22}, "dipole_e_Å": 0.68, "other_bonds_since_the_reactants": "Mg48–H146 formed"}, {"state": "the path's start", "is": "a minimum", "energy_eV": -0.8, "lengths_Å": {"Cl147–Mg47": 2.6, "Si145–F129": 3.19, "Si145–Cl147": 2.14, "F129–Mg20": 1.91, "F129–Mg22": 1.91}}, {"state": "the saddle", "is": "a saddle", "energy_eV": -0.16, "lengths_Å": {"Cl147–Mg47": 2.48, "Si145–F129": 2.08, "Si145–Cl147": 2.36, "F129–Mg20": 2.0, "F129–Mg22": 1.99}, "angles_deg": {"Si145–Cl147–Mg47": 123, "Cl147–Si145–F129": 78, "Mg20–F129–Si145": 117, "Mg22–F129–Si145": 141}, "imaginary_wavenumber_per_cm": 139, "stiff_vibrations_per_cm": [2137], "bonded_neighbours_Å": {"Mg20": "F136 1.90, F128 1.98, F129 2.00, F127 2.01, F94 2.02, F95 2.02", "Mg22": "F130 1.90, F96 1.98, F129 1.99, F98 2.02, F97 2.03, F95 2.03", "Mg47": "F118 1.99, F121 1.99, F96 2.00, F111 2.00, F128 2.01, Cl147 2.48", "F129": "Mg22 1.99, Mg20 2.00, Si145 2.08", "Si145": "H146 1.49, C148 1.85, C152 1.87, F129 2.08, Cl147 2.36", "Cl147": "Si145 2.36, Mg47 2.48"}, "bader_charges_e": {"Mg20": 1.79, "Mg22": 1.79, "Mg47": 1.79, "F129": -0.9, "Si145": 2.9, "Cl147": -0.79}, "gap_eV": {"r²SCAN+rVV10": 5.16, "HSE06-D3(BJ)": 5.96}, "dipole_e_Å": 0.21}, {"state": "the path's end", "is": "a minimum", "energy_eV": -0.62, "lengths_Å": {"Cl147–Mg47": 2.32, "Si145–F129": 1.71, "Si145–Cl147": 3.62, "F129–Mg20": 2.17, "F129–Mg22": 2.17}, "stiff_vibrations_per_cm": [2140], "bonded_neighbours_Å": {"Mg20": "F136 1.89, F128 1.95, F127 1.98, F95 2.00, F94 2.02, F129 2.17", "Mg22": "F130 1.89, F96 1.95, F98 1.98, F95 2.00, F97 2.02, F129 2.17", "Mg47": "F118 2.00, F121 2.00, F96 2.05, F128 2.05, F111 2.07, Cl147 2.32", "F129": "Si145 1.71, Mg20 2.17, Mg22 2.17", "Si145": "H146 1.50, F129 1.71, C152 1.83, C148 1.83", "Cl147": "Mg47 2.32"}, "bader_charges_e": {"Mg20": 1.79, "Mg22": 1.79, "Mg47": 1.78, "F129": -0.92, "Si145": 2.99, "Cl147": -0.85}, "gap_eV": {"r²SCAN+rVV10": 4.4, "HSE06-D3(BJ)": 5.21}, "dipole_e_Å": 0.22}, {"state": "the surface after the step", "is": "a minimum", "lengths_Å": {"Cl147–Mg47": 3.79}, "bonded_neighbours_Å": {"Mg20": "F136 1.89, F94 2.02, F128 2.02, F127 2.05, F95 2.06, Cl147 2.39", "Mg22": "F130 1.89, F97 2.02, F96 2.02, F98 2.05, F95 2.06, Cl147 2.39", "Mg47": "F111 1.92, F121 1.96, F118 1.96, F96 1.97, F128 1.97", "Cl147": "Mg20 2.39, Mg22 2.39"}, "bader_charges_e": {"Mg20": 1.78, "Mg22": 1.78, "Mg47": 1.8, "Cl147": -0.84}, "gap_eV": {"r²SCAN+rVV10": 5.31, "HSE06-D3(BJ)": 6.14}, "band_edges_from_the_vacuum_eV": {"r²SCAN+rVV10": {"highest_filled": -7.89, "lowest_empty": -2.58}, "HSE06-D3(BJ)": {"highest_filled": -8.53, "lowest_empty": -2.39}}, "dipole_e_Å": -0.18, "other_bonds_since_the_reactants": "Mg20–Cl147 and Mg22–Cl147 formed"}, {"state": "the leaving gas", "is": "a molecule of SiC₂H₇F", "lengths_Å": {"Si145–F129": 1.61}, "stiff_vibrations_per_cm": [2208], "bonded_neighbours_Å": {"F129": "Si145 1.61", "Si145": "H146 1.49, F129 1.61, C152 1.85, C148 1.85"}, "bader_charges_e": {"F129": -0.88, "Si145": 3.03}, "homo_lumo_gap_eV": {"r²SCAN+rVV10": 7.66, "HSE06-D3(BJ)": 8.0}}]}, "structures": {"about": "Positions in Å of the reacting groups and the atoms that hold them, with the vacuum along +z. The minima and saddles are r²SCAN+rVV10's. The slab is periodic in its plane, so two bonded atoms may be printed a cell apart.", "the path's start": "Mg20 13.03 1.52 13.91; Mg22 13.02 4.56 13.88; Mg47 16.28 3.04 13.83; F94 10.99 1.52 13.91; F95 13.00 3.03 12.51; F96 15.04 4.58 13.86; F97 10.99 4.55 13.90; F98 13.01 6.09 12.51; F111 16.26 3.03 11.86; F118 17.53 1.49 13.82; F121 17.53 4.58 13.82; F127 13.01 -0.01 12.52; F128 15.04 1.49 13.89; F129 13.04 3.05 15.06; F130 13.02 6.06 15.07; F136 13.00 0.00 15.07; Si145 14.86 2.67 17.65; H146 14.15 1.58 16.96; Cl147 16.54 3.12 16.42; C148 13.90 4.24 17.87; H149 14.48 4.96 18.44; H150 13.62 4.69 16.92; H151 12.98 4.03 18.42; C152 15.62 2.08 19.24; H153 14.83 1.77 19.92; H154 16.28 1.24 19.08; H155 16.18 2.88 19.73", "the saddle": "Mg20 13.01 1.48 13.79; Mg22 13.01 4.59 13.84; Mg47 16.21 3.02 13.86; F94 10.99 1.54 13.93; F95 12.92 3.05 12.52; F96 14.99 4.61 13.75; F97 10.99 4.53 13.96; F98 12.95 6.10 12.50; F111 16.29 3.05 11.86; F118 17.48 1.50 13.88; F121 17.48 4.56 13.92; F127 12.92 -0.05 12.49; F128 14.97 1.46 13.61; F129 13.18 3.03 15.06; F130 13.01 6.06 15.05; F136 13.08 0.05 15.04; Si145 13.46 2.58 17.07; H146 12.10 2.07 16.75; Cl147 15.67 2.72 16.26; C148 13.36 4.28 17.79; H149 14.27 4.52 18.34; H150 13.20 5.04 17.03; H151 12.51 4.31 18.48; C152 14.03 1.26 18.27; H153 13.22 1.12 19.00; H154 14.16 0.31 17.74; H155 14.95 1.51 18.78", "the path's end": "Mg20 13.02 1.43 13.76; Mg22 13.02 4.64 13.76; Mg47 16.27 3.04 13.95; F94 11.01 1.54 13.92; F95 12.95 3.04 12.58; F96 14.97 4.60 13.72; F97 11.01 4.54 13.92; F98 12.95 6.14 12.47; F111 16.28 3.03 11.89; F118 17.52 1.48 13.82; F121 17.52 4.59 13.81; F127 12.96 -0.07 12.47; F128 14.97 1.48 13.73; F129 12.93 3.04 15.22; F130 12.99 6.05 15.01; F136 12.98 0.02 15.01; Si145 12.38 3.03 16.83; H146 10.91 2.99 16.54; Cl147 15.95 3.06 16.26; C148 12.88 4.60 17.65; H149 13.97 4.67 17.63; H150 12.46 5.48 17.17; H151 12.56 4.55 18.69; C152 12.95 1.51 17.67; H153 12.50 1.49 18.67; H154 12.68 0.60 17.14; H155 14.04 1.54 17.78", "the deeper bound state": "Mg20 0.00 1.45 13.94; Mg22 0.01 4.63 13.93; Mg27 3.26 9.11 13.73; Mg47 3.24 3.04 13.71; Mg48 3.26 6.08 13.78; F94 -2.02 1.50 13.87; F95 -0.01 3.03 12.62; F96 2.01 4.54 13.83; F97 -2.01 4.57 13.88; F98 -0.04 6.09 12.50; F111 3.26 3.02 11.80; F118 4.48 1.52 13.92; F121 4.49 4.52 13.87; F127 0.01 -0.02 12.51; F128 2.02 1.50 13.88; F129 3.24 6.32 15.80; F130 0.04 6.16 15.05; F136 0.00 -0.07 15.07; Si145 3.24 7.64 16.79; H146 3.25 8.80 15.85; Cl147 0.00 3.04 15.73; C148 4.82 7.60 17.72; H149 4.87 6.72 18.37; H150 5.66 7.57 17.02; H151 4.92 8.49 18.34; C152 1.65 7.60 17.71; H153 1.60 6.73 18.36; H154 1.55 8.50 18.32; H155 0.82 7.56 17.01"}, "run_times": ["search for a molecule's low forms with the learned potential OrbMol-v2, 2 runs (11 atoms): 16 s each on 8 vCPUs (AMD EPYC).", "search for the step's paths with the learned potential PET-MAD and D3(BJ) (155 atoms): 4,372 s on 16 vCPUs (AMD EPYC).", "r²SCAN+rVV10 relaxation, with the learned potential PET-MAD choosing the steps, 12 runs (144 to 155 atoms): 34 to 400 s each on 16 vCPUs (AMD EPYC, Intel Xeon).", "r²SCAN+rVV10 single point, with a search for lower electronic states, 15 runs (144 to 155 atoms): 64 to 221 s each on 16 vCPUs (AMD EPYC, AMD EPYC 9755, Intel Xeon).", "r²SCAN+rVV10 relaxation of a molecule in the DFT code, with the learned potential PET-MAD choosing the steps, 3 runs (11 atoms): 23 to 55 s each on 8 vCPUs (AMD EPYC, Intel Xeon).", "r²SCAN+rVV10 single point of a molecule in the DFT code, with a search for lower electronic states, 5 runs (11 atoms): 29 to 78 s each on 8 vCPUs (AMD EPYC, Intel Xeon).", "r²SCAN+rVV10 search for saddles and their ends in the DFT code, with the learned potential PET-MAD choosing the steps (155 atoms): 774 s on 16 vCPUs (AMD EPYC).", "rev-vdW-DF2 single point of a molecule in the DFT code, with a search for lower electronic states, 4 runs (11 atoms): 20 to 50 s each on 8 vCPUs (AMD EPYC, Intel Xeon).", "RPBE single point of a molecule in the DFT code, with a search for lower electronic states, 4 runs (11 atoms): 12 to 35 s each on 8 vCPUs (AMD EPYC, Intel Xeon).", "HSE06-D3(BJ) single point of a molecule in the DFT code, with a search for lower electronic states, 4 runs (11 atoms): 26 to 69 s each on 8 vCPUs (AMD EPYC, Intel Xeon).", "ωB97M-V single point of a molecule in the DFT code, with a search for lower electronic states, 2 runs (11 atoms): 90 to 177 s each on 8 vCPUs (AMD EPYC, Intel Xeon).", "rev-vdW-DF2 single point, with a search for lower electronic states, 4 runs (144 to 155 atoms): 40 to 191 s each on 16 vCPUs (AMD EPYC, Intel Xeon).", "RPBE single point, with a search for lower electronic states, 4 runs (144 to 155 atoms): 31 to 118 s each on 16 vCPUs (AMD EPYC, Intel Xeon).", "HSE06-D3(BJ) single point, with a search for lower electronic states, 2 runs (144 atoms): 271 to 545 s each on 16 vCPUs (AMD EPYC, Intel Xeon).", "ωB97M-V single point, with a search for lower electronic states, 2 runs (144 atoms): 1,179 to 1,637 s each on 16 vCPUs (AMD EPYC, Intel Xeon).", "rev-vdW-DF2 single points on 4 structures in the DFT code, with a search for lower electronic states (155 atoms): 428 s on 16 vCPUs (Intel Xeon).", "RPBE single points on 4 structures in the DFT code, with a search for lower electronic states (155 atoms): 316 s on 16 vCPUs (Intel Xeon).", "HSE06-D3(BJ) single points on 4 structures in the DFT code, with a search for lower electronic states (155 atoms): 3,692 s on 16 vCPUs (Intel Xeon).", "ωB97M-V single points on 4 structures in the DFT code, with a search for lower electronic states (155 atoms): 7,412 s on 16 vCPUs (Intel Xeon).", "r²SCAN+rVV10 force constants by finite differences in the DFT code, 5 runs (144 to 155 atoms): 243 to 1,278 s each on 16 vCPUs (AMD EPYC, Intel Xeon).", "r²SCAN+rVV10 force constants by finite differences in the DFT code, 2 runs (11 atoms): 68 to 202 s each on 8 vCPUs (AMD EPYC, Intel Xeon).", "search for bound states with the learned potential PET-MAD and D3(BJ) (155 atoms): 293 s on 16 vCPUs (Intel Xeon).", "HSE06-D3(BJ) single point, with a search for lower electronic states, 2 runs (144 to 155 atoms): 17 to 19 s each on one H100.", "ωB97M-V single point, with a search for lower electronic states (155 atoms): 37 s on one H100.", "ωB97M-V single point, with a search for lower electronic states (144 atoms): 32 s on one H200.", "search for low forms with the learned potential PET-MAD and D3(BJ) (144 atoms): 1,220 s on 16 vCPUs (AMD EPYC).", "r²SCAN+rVV10 relaxation of a molecule in the DFT code, with the learned potential OrbMol-v2 choosing the steps, 2 runs (11 atoms): 19 to 21 s each on 16 vCPUs (AMD EPYC).", "a run of the DFT code that needed more memory, 2 runs (11 atoms): 24 to 42 s each on 8 vCPUs (AMD EPYC).", "ωB97M-V single point of a molecule in the DFT code, with a search for lower electronic states (11 atoms): 19 s on one H100.", "ωB97M-V single point of a molecule in the DFT code, with a search for lower electronic states (11 atoms): 17 s on one H200."]}